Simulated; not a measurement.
{"series": "Guests put into the same voids of amorphous W₂N, in which only the guest changes", "guest": "Ge", "host": "amorphous W₂N", "what": "One extra Ge atom, put in turn into each cell's roomiest void and the roomiest that lies 4.5 Å or more from that, and the lowest way that was found out of the place in which it comes to rest. That can be the site of a host atom, which it has pushed away. These are single hops, often uphill or with neighbours moving too, and not a path across the film.", "method": "Plane-wave PAW DFT in our DFT code, in neutral cells at the host's own lattice, with a Gaussian smearing of 0.1 eV and no vibrational terms. r²SCAN relaxed the atoms to about 0.025 eV/Å, and ran climbing-image elastic bands to 0.06, at the one k-point (¼, ¼, ¼) and without the program's default test that a top has only one unstable direction. Its energies are single points with a search for lower electronic states, on a shifted 2×2×2 mesh, with a smooth cutoff centred on 510 eV, and are extrapolated to no smearing. PBEsol and RPBE have the same structures, scaled to the host's volume in that functional, with no relaxation or search of their own, so a very low barrier can come out negative. They start from r²SCAN's state, or for a foreign guest from V to Ni afresh, with a moment on it.", "search": "The learned potential PET-MAD-S 1.6 let the guest fall, up to six times, to any lower state that it found within 2 Å or behind a barrier under 0.3 eV. It then pulled it in up to 16 directions until it rested in a well 2 Å or more away, and relaxed up to six of those paths. r²SCAN ran up to four of the lowest. From r²SCAN's start, another learned potential then made bands to up to 32 points around the guest, and r²SCAN ran up to three of the lowest. Where r²SCAN met a lower start, both searches proposed again from there, for up to six rounds in all. r²SCAN's lowest band from the last start that moves the guest 1.8 Å or more is given, with any that ends in a well preferred.", "definitions": "The solution energy is the cell's with the guest, less the host's and that of an atom of the guest's element. Where the host relaxed to a lower state once the guest was taken out, that state is the reference (host_settled_by_eV). The barrier is the path's top over its start, and the top over the element is the sum of those two. Any settling of the glass along the path counts in its top and end. Where the guest's resting place includes the chief moves of a still lower state, which the same cell reached once a guest was taken out in another run, that one is the reference (host_settled_in_another_run_by_eV). An element's reference is its crystal, relaxed in each functional: diamond-type Ge. A rate is (kT/h) exp(−barrier/kT), with that prefactor assumed, for a guest that is already at the start. It ignores the hop back, and so is no rate of diffusion. Neighbours lie within 0.45 Å of the sum of the two covalent radii. Charges and volumes are Bader's, and are null where the program warned of unstable basins at or beside the guest, and for Be, whose charges proved erratic. Moments are Hirshfeld's, and in a host that is otherwise no magnet a small one on the cell alone may be an artefact. atoms_near lists those within 3.6 Å of the guest, by their x, y and z from it in Å. band is at the one k-point, and gives each image's distance of the guest from its start in Å, and its energy in eV. Of the other bands, an unfinished one was usually stopped as too high, so its top is no saddle, and one to no well ends under 0.05 eV below its top. band's_warnings are the program's own codes. estimated_change_at_a_relaxed_volume_eV comes from the pressures and the bulk modulus, and isn't included in any value.", "lab_check": "This missed its check. It rests on three loose measurements of Cu's activation energy, with a mark of 25% on average. The last probably includes the energy of solution, and our mean top over the element is 58% under it. We found no value that we could use for amorphous Ta–N, Ta–Si–N, Ti–Si–N, W–N or a carbide. In 32 scored cases in metallic glasses the same barrier was on average 53% off, and too low in all. So these single hops' barriers and rates shouldn't be taken for those of long-range diffusion. No solution energy was checked.", "known_errors": "Sites differ, so in nitrides and carbides a case's mean solution energy has a standard error of about 0.24 eV (34% of its typical size), and its mean barrier one of 0.23 eV (18%). In other hosts those are 0.16 eV (26%) and 0.18 eV (16%). A missed path leaves a barrier too high, and a missed site leaves a solution energy too high and usually its barrier too low. A settling of the glass that no run exposed counts as binding, and leaves a solution energy too low. The later rounds of the search lowered the first round's top by over 0.1 eV in 161 of 791 voids. In 5% of hops the motion across the top is chiefly the host's, so the barrier of the guest's own step may differ. In 15 cases, a search twice as hard from another seed moved 90 solution energies by a mean of 0.24 eV (31% of their mean size): 22 down and 14 up by over 0.1 eV, and at worst by 2.0. It moved 88 barriers by a mean of 0.29 eV (22% of their mean size): 22 down and 24 up by over 0.1 eV, and at worst by 2.5. It moved those 15 cases' mean barriers by a mean of 0.16 eV (12% of their mean size). Going from the one k-point to the mesh moved 1309 barriers of voids and vacancies by a mean of 0.05 eV (5% of their mean size), and a 3×3×3 mesh then moved 16 voids' barriers by a mean of 0.02 eV (1% of their mean size). VASP's r²SCAN, on the same structures, differed from 23 barriers by a mean of 0.005 eV (0.5% of their mean size). The test of a top's order left 13 voids' barriers unchanged, 12 of them in metallic glasses. Three more, in trial cells of nitrides, gave no comparison, as the repeat found a lower start. No larger cell was tried.", "the_host": {"cells": "3 periodic cells with no surface, chosen from four or five for a low energy and no strong Bragg peak, though so small a cell can be partly ordered or demixed. Learned potentials quenched them from the melt (PET-MAD-S 1.6 at about 300 K/ps), with springs to keep hot anions from pairing. The learned PET-MAD-S 1.6 annealed each briefly and kept whichever of 520 or more local disturbances, swaps of unlike atoms among them, lowered it, and r²SCAN relaxed it to about zero stress. Such a glass can still settle further, and a deposited film can be more porous, less pure or crystalline.", "atoms_in_a_cell": {"N": 36, "W": 72}, "in_r²SCAN_without_spin": {"density_g_cm3": 16.05, "one_cell's_rough_bulk_modulus_GPa": 280, "states_at_the_Fermi_level_per_eV_and_atom": 0.44, "mean_Bader_charges_e": {"N": -1.51, "W": 0.76}}}, "over_the_voids": {"solution_energy_eV": {"count": 6, "mean": {"PBEsol": 0.36, "RPBE": 0.84}, "methods'_agreement_beyond_0.05_eV": {"on_each_member's_sign": {"agree": 5, "disagree": 1}, "on_each_pair's_order": {"agree": 14, "disagree": 0, "too_close_to_tell": 1}}}, "barrier_eV": {"count": 6, "mean": {"PBEsol": 1.92, "RPBE": 1.64}, "r²SCAN's_standard_error": 0.39, "methods'_agreement_beyond_0.05_eV": {"on_each_member's_sign": {"agree": 6, "disagree": 0}, "on_each_pair's_order": {"agree": 14, "disagree": 0, "too_close_to_tell": 1}}}, "top_over_the_element_eV": {"count": 6, "mean": {"r²SCAN": 2.63, "PBEsol": 2.28, "RPBE": 2.49}, "r²SCAN's_range": [1.91], "r²SCAN's_standard_error": 0.23, "methods'_agreement_beyond_0.05_eV": {"on_each_member's_sign": {"agree": 6, "disagree": 0}, "on_each_pair's_order": {"agree": 11, "disagree": 3, "too_close_to_tell": 1}}}}, "voids": [{"cell": 1, "solution_energy_eV": {"PBEsol": 0.27, "RPBE": 0.94}, "end_over_start_eV": {"PBEsol": 1.02, "RPBE": 0.8}, "log10_of_the_hop's_rate_per_s": {"100 °C": {"r²SCAN": -4.3, "PBEsol": -4.8, "RPBE": -2.2, "spread": 2.6}, "400 °C": {"r²SCAN": 3.6, "PBEsol": 3.4, "RPBE": 4.8, "spread": 1.4}}, "in_r²SCAN": {"start's_distance_from_the_void_Å": 0.2, "at_the_start": {"neighbours": {"N": {"count": 1, "shortest_Å": 1.97, "mean_Å": 1.97}, "W": {"count": 6, "shortest_Å": 2.61, "mean_Å": 2.71}}, "charge_e": 0.23, "volume_Å³": 14.6, "moment_μB": 0.0}, "host_atoms_displaced_over_1_Å_at_the_start": {}, "rise_in_the_cell's_pressure_on_insertion_GPa": 0.86, "estimated_change_at_a_relaxed_volume_eV": {"solution_energy": -0.01, "barrier": -0.03}, "at_the_top": {"neighbours": {"N": {"count": 1, "shortest_Å": 1.89, "mean_Å": 1.89}, "W": {"count": 6, "shortest_Å": 2.58, "mean_Å": 2.92}}, "charge_e": 0.63, "volume_Å³": 14.7, "moment_μB": 0.0}, "moving_most_across_the_top": "the guest", "at_the_end": {"neighbours": {"N": {"count": 1, "shortest_Å": 2.0, "mean_Å": 2.0}, "W": {"count": 8, "shortest_Å": 2.63, "mean_Å": 2.82}}, "charge_e": 0.27, "volume_Å³": 14.5, "moment_μB": 0.0}, "jump_Å": 2.13, "neighbours_left_behind": 5, "other_atoms_that_moved_over_1_Å": [], "band": [[0.0, 0.0], [0.2, 0.19], [0.7, 0.89], [1.2, 1.29], [1.7, 1.09], [2.1, 0.87], [2.1, 0.86]], "other_bands'_tops_eV": ["1.29", "1.40", "1.40", "2.98 (unfinished)"], "moved_with_spin": false, "rise_in_the_cell's_pressure_from_start_to_top_GPa": 0.66}}, {"cell": 1, "barrier_eV": {"PBEsol": 2.1, "RPBE": 1.79}, "end_over_start_eV": {"PBEsol": 0.94, "RPBE": 0.77}, "log10_of_the_hop's_rate_per_s": {"100 °C": {"r²SCAN": -13.6, "PBEsol": -15.4, "RPBE": -11.3, "spread": 4.1}, "400 °C": {"r²SCAN": -1.6, "PBEsol": -2.5, "RPBE": -0.3, "spread": 2.2}}, "in_r²SCAN": {"start's_distance_from_the_void_Å": 1.0, "at_the_start": {"neighbours": {"W": {"count": 8, "shortest_Å": 2.59, "mean_Å": 2.86}}, "charge_e": -0.31, "volume_Å³": 18.8, "moment_μB": 0.0}, "host_atoms_displaced_over_1_Å_at_the_start": {"N": 3, "W": 1}, "rise_in_the_cell's_pressure_on_insertion_GPa": 1.64, "estimated_change_at_a_relaxed_volume_eV": {"solution_energy": -0.04, "barrier": -0.13}, "at_the_top": {"neighbours": {"W": {"count": 5, "shortest_Å": 2.44, "mean_Å": 2.61}}, "charge_e": -0.2, "volume_Å³": 17.9, "moment_μB": 0.0, "atoms_near": "N -1.60 -1.83 -0.16; W 1.98 0.50 -1.33; W -2.42 -0.22 0.59; W 0.03 -2.60 0.49; W -0.86 1.42 -2.08; N 2.27 1.33 0.66; W 0.30 -1.32 -2.48; N 0.44 -1.70 2.25; N -0.28 2.93 -0.61; N -2.74 1.06 -0.96; W 1.22 3.13 0.83; W -2.29 2.75 0.19"}, "moving_most_across_the_top": "N, 2.4 Å from the guest", "at_the_end": {"neighbours": {"W": {"count": 5, "shortest_Å": 2.4, "mean_Å": 2.53}}, "charge_e": -0.46, "volume_Å³": 18.0, "moment_μB": 0.0}, "jump_Å": 2.9, "neighbours_left_behind": 7, "other_atoms_that_moved_over_1_Å": ["N 2.1"], "band": [[0.0, 0.0], [0.4, 0.23], [1.0, 0.81], [1.6, 1.14], [2.1, 1.38], [2.4, 1.64], [2.6, 1.99], [2.7, 1.58], [2.8, 0.95], [2.9, 0.96], [2.9, 0.97]], "band's_warnings": ["neb_end_point"], "other_bands'_tops_eV": ["2.27", "3.59 (unfinished)", "4.89 (unfinished)", "2.43 (unfinished)"], "moved_with_spin": false, "rise_in_the_cell's_pressure_from_start_to_top_GPa": 1.65}}, {"cell": 2, "solution_energy_eV": {"RPBE": 0.09}, "end_over_start_eV": {"PBEsol": 2.85, "RPBE": 2.91}, "log10_of_the_hop's_rate_per_s": {"100 °C": {"r²SCAN": -30.8, "PBEsol": -27.0, "RPBE": -28.6, "spread": 3.8}, "400 °C": {"r²SCAN": -11.1, "PBEsol": -9.0, "RPBE": -9.8, "spread": 2.1}}, "host_settled_in_another_run_by_eV": {"r²SCAN": 0.26}, "in_r²SCAN": {"start's_distance_from_the_void_Å": 1.2, "at_the_start": {"neighbours": {"W": {"count": 7, "shortest_Å": 2.61, "mean_Å": 2.74}}, "charge_e": -0.47, "volume_Å³": 18.1, "moment_μB": 0.0}, "host_atoms_displaced_over_1_Å_at_the_start": {"N": 4, "W": 1}, "rise_in_the_cell's_pressure_on_insertion_GPa": 2.77, "estimated_change_at_a_relaxed_volume_eV": {"solution_energy": -0.15, "barrier": -0.06}, "at_the_top": {"neighbours": {"W": {"count": 7, "shortest_Å": 2.45, "mean_Å": 2.67}}, "charge_e": -0.44, "volume_Å³": 16.6, "moment_μB": 0.0}, "moving_most_across_the_top": "the guest", "at_the_end": {"neighbours": {"W": {"count": 7, "shortest_Å": 2.41, "mean_Å": 2.64}}, "charge_e": -0.43, "volume_Å³": 16.0, "moment_μB": 0.0}, "jump_Å": 3.23, "neighbours_left_behind": 6, "other_atoms_that_moved_over_1_Å": ["N 2.2", "N 1.2"], "band": [[0.0, 0.0], [0.0, 0.68], [0.1, 0.96], [0.1, 1.85], [0.0, 1.78], [0.0, 1.92], [0.1, 1.71], [0.9, 1.83], [1.7, 2.75], [2.6, 3.3], [3.2, 3.09]], "other_bands'_tops_eV": ["2.66 (to no well)", "4.12 (unfinished)", "4.34 (unfinished)", "4.55 (unfinished)"], "moved_with_spin": false, "rise_in_the_cell's_pressure_from_start_to_top_GPa": 0.53}}, {"cell": 2, "solution_energy_eV": {"r²SCAN": 1.14, "PBEsol": 0.98, "RPBE": 1.04}, "barrier_eV": {"PBEsol": 2.13, "RPBE": 1.7}, "top_over_the_element_eV": {"r²SCAN": 2.94, "PBEsol": 3.1, "RPBE": 2.73}, "end_over_start_eV": {"r²SCAN": 1.26, "PBEsol": 1.58, "RPBE": 1.2}, "log10_of_the_hop's_rate_per_s": {"100 °C": {"r²SCAN": -11.5, "PBEsol": -15.9, "RPBE": -10.0, "spread": 5.9}, "400 °C": {"r²SCAN": -0.4, "PBEsol": -2.8, "RPBE": 0.4, "spread": 3.2}}, "host_settled_in_another_run_by_eV": {"r²SCAN": 0.93}, "in_r²SCAN": {"start's_distance_from_the_void_Å": 2.4, "at_the_start": {"neighbours": {"N": {"count": 1, "shortest_Å": 1.97, "mean_Å": 1.97}, "W": {"count": 7, "shortest_Å": 2.56, "mean_Å": 2.68}}, "charge_e": 0.01, "volume_Å³": 14.4, "moment_μB": 0.0}, "host_atoms_displaced_over_1_Å_at_the_start": {"N": 1, "W": 1}, "rise_in_the_cell's_pressure_on_insertion_GPa": 3.72, "estimated_change_at_a_relaxed_volume_eV": {"solution_energy": -0.2, "barrier": -0.31}, "at_the_top": {"neighbours": {"W": {"count": 7, "shortest_Å": 2.41, "mean_Å": 2.72}}, "charge_e": -0.23, "volume_Å³": 15.7, "moment_μB": 0.0}, "moving_most_across_the_top": "the guest", "at_the_end": {"neighbours": {"W": {"count": 7, "shortest_Å": 2.48, "mean_Å": 2.67}}, "charge_e": -0.23, "volume_Å³": 14.8, "moment_μB": 0.0}, "jump_Å": 3.34, "neighbours_left_behind": 6, "other_atoms_that_moved_over_1_Å": ["N 1.1"], "band": [[0.0, 0.0], [0.1, -0.03], [0.1, 0.19], [0.1, 0.3], [0.2, 0.63], [0.9, 1.09], [1.6, 1.43], [2.4, 1.7], [3.0, 1.4], [3.3, 1.22]], "band's_warnings": ["neb_end_point"], "other_bands'_tops_eV": ["1.94", "2.07", "2.85 (unfinished)", "3.13 (unfinished)", "3.24 (unfinished)", "3.63 (unfinished)"], "moved_with_spin": false, "rise_in_the_cell's_pressure_from_start_to_top_GPa": 2.14}}, {"cell": 3, "log10_of_the_hop's_rate_per_s": {"100 °C": {"r²SCAN": 8.2, "PBEsol": 7.2, "RPBE": 9.6, "spread": 2.4}, "400 °C": {"r²SCAN": 10.5, "PBEsol": 10.0, "RPBE": 11.3, "spread": 1.3}}, "in_r²SCAN": {"start's_distance_from_the_void_Å": 0.7, "at_the_start": {"neighbours": {"N": {"count": 2, "shortest_Å": 2.12, "mean_Å": 2.16}, "W": {"count": 6, "shortest_Å": 2.44, "mean_Å": 2.67}}, "charge_e": 0.38, "volume_Å³": 12.7, "moment_μB": 0.0}, "host_atoms_displaced_over_1_Å_at_the_start": {}, "rise_in_the_cell's_pressure_on_insertion_GPa": 1.04, "estimated_change_at_a_relaxed_volume_eV": {"solution_energy": -0.02, "barrier": -0.04}, "at_the_top": {"neighbours": {"N": {"count": 2, "shortest_Å": 2.12, "mean_Å": 2.12}, "W": {"count": 7, "shortest_Å": 2.48, "mean_Å": 2.78}}, "charge_e": 0.37, "volume_Å³": 12.8, "moment_μB": 0.0}, "moving_most_across_the_top": "N, 2.6 Å from the guest", "at_the_end": {"neighbours": {"W": {"count": 8, "shortest_Å": 2.47, "mean_Å": 2.73}}, "charge_e": -0.5, "volume_Å³": 16.5, "moment_μB": 0.0}, "jump_Å": 2.12, "neighbours_left_behind": 5, "other_atoms_that_moved_over_1_Å": ["N 1.9", "N 1.4", "N 1.3", "W 1.0"], "band": [[0.0, 0.0], [0.0, 0.19], [0.1, 0.33], [0.3, 0.26], [0.3, 0.03], [0.4, 0.01], [0.5, -0.09], [0.7, -0.06], [1.3, -0.25], [2.1, -0.64]], "other_bands'_tops_eV": ["1.04 (unfinished)", "1.12 (unfinished)", "1.49 (unfinished)", "1.84 (unfinished)"], "moved_with_spin": false, "rise_in_the_cell's_pressure_from_start_to_top_GPa": 0.81}}, {"cell": 3, "solution_energy_eV": {"PBEsol": -0.8, "RPBE": -0.26}, "barrier_eV": {"r²SCAN": 2.25, "PBEsol": 2.63, "RPBE": 1.95}, "top_over_the_element_eV": {"r²SCAN": 1.91, "PBEsol": 1.83, "RPBE": 1.69}, "end_over_start_eV": {"r²SCAN": 0.38, "RPBE": 0.4}, "log10_of_the_hop's_rate_per_s": {"100 °C": {"r²SCAN": -17.5, "PBEsol": -22.6, "RPBE": -13.5, "spread": 9.1}, "400 °C": {"r²SCAN": -3.7, "PBEsol": -6.6, "RPBE": -1.5, "spread": 5.1}}, "in_r²SCAN": {"start's_distance_from_the_void_Å": 1.2, "at_the_start": {"neighbours": {"W": {"count": 9, "shortest_Å": 2.42, "mean_Å": 2.7}}, "charge_e": -0.69, "volume_Å³": 15.7, "moment_μB": 0.0}, "host_atoms_displaced_over_1_Å_at_the_start": {"N": 2, "W": 1}, "rise_in_the_cell's_pressure_on_insertion_GPa": 2.01, "estimated_change_at_a_relaxed_volume_eV": {"solution_energy": -0.07, "barrier": -0.3}, "at_the_top": {"neighbours": {"W": {"count": 5, "shortest_Å": 2.48, "mean_Å": 2.65}}, "charge_e": -0.29, "volume_Å³": 17.2, "moment_μB": 0.0}, "moving_most_across_the_top": "the guest", "at_the_end": {"neighbours": {"N": {"count": 1, "shortest_Å": 2.33, "mean_Å": 2.33}, "W": {"count": 7, "shortest_Å": 2.4, "mean_Å": 2.61}}, "charge_e": -0.37, "volume_Å³": 14.9, "moment_μB": 0.0}, "jump_Å": 3.42, "neighbours_left_behind": 6, "other_atoms_that_moved_over_1_Å": ["W 1.4"], "band": [[0.0, 0.0], [0.1, 0.34], [0.1, 0.51], [0.5, 1.54], [1.2, 2.05], [1.7, 2.12], [2.5, 2.29], [3.1, 1.53], [3.4, 0.65], [3.4, 0.45], [3.4, 0.35]], "other_bands'_tops_eV": ["2.62", "2.10 (to no well)", "2.87 (unfinished)", "2.99 (unfinished)", "3.89 (unfinished)"], "proposed_paths_that_gave_no_band": 1, "moved_with_spin": false, "rise_in_the_cell's_pressure_from_start_to_top_GPa": 2.72}}], "run_times": ["a search for paths on the learned potential PET-MAD-S 1.6 (109 atoms): 2,726 s on 16 vCPUs (AMD EPYC).", "r²SCAN relaxations and elastic bands in our DFT code, for a guest in a void, 7 runs (109 atoms): 1,183 to 1,702 s each on 16 vCPUs (AMD EPYC, AMD EPYC 9755, Intel Xeon).", "searches for saddles and their ends with a learned potential, and not DFT, 8 runs (109 atoms): 30 to 135 s each on one shared H100.", "r²SCAN relaxations and elastic bands in our DFT code, for a guest in a void, 10 runs (109 atoms): 68 to 146 s each on one H100.", "searches for lower electronic states, and single points in r²SCAN, PBEsol and RPBE, in our DFT code, 7 runs (108 to 109 atoms): 34 to 115 s each on one H100.", "a search for paths on the learned potential PET-MAD-S 1.6, 3 runs (109 atoms): 1,755 to 1,949 s each on 4 vCPUs (AMD EPYC).", "r²SCAN relaxation of an element's crystal in our DFT code (2 atoms): 7 s on 8 vCPUs (AMD EPYC).", "PBEsol relaxation of an element's crystal in our DFT code (2 atoms): 6 s on 8 vCPUs (AMD EPYC).", "RPBE relaxation of an element's crystal in our DFT code (2 atoms): 7 s on 8 vCPUs (AMD EPYC).", "searches for lower electronic states, and single points in r²SCAN, PBEsol and RPBE, in our DFT code, 3 runs (108 atoms): 32 to 42 s each on one H200."]}